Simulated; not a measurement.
{"formula": "Sr2CuPtO6", "space_group": "I4/m", "property": "Bader charges", "method": {"name": "r²SCAN+U (U = 3 eV on Cu), with Bader's analysis of the density", "program": "our DFT code", "known_error": "In our tests on over 100 crystals, our DFT code's and VASP's mean charges of an element differed by 0.01 e in the median, and by about 0.3 e at most, in perchlorates, where our DFT code's match a calculation with all the electrons."}, "notes": ["Sites are numbered by element in the order of the structure's list, and are given only where an element's atoms differ by 0.05 e or more.", "A Bader charge is not an oxidation state: in a salt it's usually smaller, and in an alloy it also counts how the atoms share the space.", "Our own script averages the atoms' charges, and gives any maximum of the density on a bond between two like atoms of a non-metal or metalloid to those atoms.", "Electrons between the atoms, as in an electride, count as an atom's unless the density has a maximum there.", "The values leave out spin–orbit coupling.", "The remaining notes are on the crystal's structure and ground state.", "The magnetic orders were compared without spin–orbit coupling, which is strong on Pt, and can change which is lowest.", "r²SCAN+U can choose the wrong magnetic order, or give one to a crystal that really has none."], "caution": "The crystal's structure or ground state is in some doubt; see the notes after the results.", "values": {"mean_charges_e": {"Sr": 1.64, "Cu": 1.28, "Pt": 1.91, "O": -1.08}, "charges_of_unlike_sites_e": {"O1": -1.13, "O2": -1.05}, "mean_basin_volumes_Å3": {"Sr": 15.7, "Cu": 8.6, "Pt": 11.1, "O": 12.1}}, "structure": {"cell": {"a": 5.358, "c": 8.595}, "sites": [["Sr", "4d", 0, 0.5, 0.25], ["Cu", "2a", 0, 0, 0], ["Pt", "2b", 0, 0, 0.5], ["O", "4e", 0, 0, 0.2711], ["O", "8h", 0.1893, 0.3101, 0]], "relaxed_in": "r²SCAN+U (U = 3 eV on Cu)", "starting_structure": "a calculated one from the Alexandria database"}, "ground_state": {"method": "r²SCAN+U", "program": "our DFT code", "energy_above_hull_meV_per_atom": 56, "magnetic_order": "antiferromagnetic"}, "notes_on_the_results": {"notes": ["The remaining notes are on the crystal's structure and ground state.", "The crystal comes out as a metal with its U, which suits insulators: a U favours moments, and an order of charges or orbitals that would open a gap can be missed.", "Spin–orbit coupling takes the ground state's density of states at the Fermi level from 0.63 to 0.30 per eV per atom. So large a change may come from a sharp peak, and is then unreliable."]}, "run_times": {"this_property": ["Our DFT code, r²SCAN+U single point with Bader charges (20 atoms, 432 k-points, spin-polarised): 30 s on 16 vCPUs (AMD EPYC)."]}}